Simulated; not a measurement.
{"formula": "SrCu2Se2", "space_group": "Fddd", "property": "spin–orbit splittings at the band edges", "method": {"name": "r²SCAN with spin–orbit coupling", "program": "dft", "known_error": "In our tests on 11 semiconductors with no atom heavier than tellurium, r²SCAN's split-off energies were typically 5% under the measured ones (in Carrier and Wei, arXiv:cond-mat/0403409), while its gaps are usually too narrow, and its spin splittings have had only one test against measurement (Sakano et al., arXiv:1205.3005)."}, "notes": ["The bands, and so the gap, were made self-consistent with spin–orbit coupling, with no atom moved.", "The crystal has an inversion, which with time reversal keeps every level twofold, so no band's spins are split.", "The remaining notes are on the crystal's structure and ground state.", "r²SCAN puts Cu's and Ag's filled d levels too high, so such a compound's gap is typically 0.6 to 1.1 eV too narrow, and can close."], "caution": "The crystal's structure or ground state is in some doubt; see the notes after the results.", "values": {"r²SCAN_gap_without_the_coupling_eV": 0.84, "r²SCAN_gap_with_the_coupling_eV": 0.83, "valence_top_at": "Γ", "conduction_bottom_at": "Γ", "valence_spin_splitting_meV": 0, "valence_spin_splitting_coefficient_α_eV_Å": 0, "conduction_spin_splitting_meV": 0, "conduction_spin_splitting_coefficient_α_eV_Å": 0}, "structure": {"origin_choice": 2, "cell": {"a": 8.268, "b": 9.857, "c": 10.542}, "sites": [["Sr", "8a", 0.125, 0.125, 0.125], ["Cu", "16f", 0.125, 0.4994, 0.125], ["Se", "16g", 0.125, 0.125, 0.4155]], "relaxed_in": "r²SCAN", "starting_structure": "a calculated one from the Alexandria database"}, "ground_state": {"method": "r²SCAN", "program": "dft", "energy_above_hull_meV_per_atom": 106, "magnetic_order": "none"}, "notes_on_the_results": {"notes": ["Without the coupling, neither edge is a threefold level that lies clear of the other bands, so no split-off energy is given.", "The remaining notes are on the crystal's structure and ground state.", "Another structure of this formula, one built by analogy in space group Pnma, lies 71 meV per atom below the crystal."]}, "run_times": {"this_property": ["r²SCAN+SOC single point with band energies (10 atoms, 75 k-points, with a search for the band edges over many further k-points): 12 s on 16 vCPUs (AMD EPYC)."]}}